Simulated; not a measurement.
{"formula": "Y2Sn3", "space_group": "P4/m", "property": "relaxed structure and formation energy", "method": {"name": "r²SCAN", "program": "dft", "known_error": "On alloys and other crystals with few anions or none in our tests, it missed measured formation enthalpies by 0.05 eV per atom and volumes by 1.5% on average. Its competing phases and elements may have used any of our builds. Put on one zero, their energies agreed within 0.13 meV per atom in nine of ten, but about one magnetic run in fifty ended in another state."}, "notes": ["A learned potential took the relaxation's first steps, and DFT finished it. No distortion of lower symmetry was looked for, except any that an order of spins or orbitals brings, so the crystal may be unstable against one.", "The values with spin–orbit coupling rest on a further run, with no atom moved. All the others leave it out.", "The hull is built from a list of measured and predicted phases of these elements, in the same method. Most of those were relaxed by a learned potential and then loosely by DFT, which in a few left the potential's cell as it was.", "In our tests the cohesive energies of 22 transition metals missed by 0.4 eV per atom on average, and a compound carries its elements' errors in proportion.", "The states at the Fermi level are averaged over about 0.1 eV.", "A label such as Sn1 counts that element's sites, in the structure's order.", "The formation energy is relative to hcp Y (ferromagnetic in r²SCAN, unlike the real metal; the moments lower that metal by about 40 meV per Y atom) and grey Sn.", "r²SCAN puts grey tin, the reference for Sn, about 0.1 eV per atom too far below white tin, the metal (against the real difference in Mehl et al., arXiv:2010.07168). So a metal's formation energy can be about 0.1 eV too high for each Sn atom, as our fit to measured intermetallics also finds, with a wide scatter. That changes its energy above the hull only where elemental Sn is a competing phase."], "caution": "Some of these results are doubtful; see the notes after them.", "values": {"formation_energy_eV_per_atom": -0.671, "energy_above_hull_meV_per_atom": 54, "cohesive_energy_eV_per_atom": 4.28, "band_gap_eV": 0.0, "states_at_fermi_level_per_eV_per_atom": 0.39, "unenhanced_sommerfeld_coefficient_mJ_per_K2_per_mol_of_atoms": 0.93, "density_g_per_cm3": 6.68, "volume_Å3_per_atom": 26.54, "magnetic_order": "none", "formation_energy_with_spin_orbit_eV_per_atom": -0.672, "band_gap_with_spin_orbit_eV": 0.0, "states_at_fermi_level_with_spin_orbit_per_eV_per_atom": 0.39, "dimensions_of_bonding": 3, "is_polar": false, "nearest_neighbours_Å": {"Sn–Sn": 3.01, "Y–Sn": 3.05}, "neighbours": {"Y": "9 Sn at 3.05 to 3.46 Å and 3 Y (2 at 3.70 and 1 at 3.75 Å)", "Sn1": "4 Y at 3.05 Å and 8 Sn at 3.50 Å [cuboctahedron]", "Sn2": "4 Sn at 3.29 Å and 8 Y at 3.46 Å", "Sn3": "4 Sn (1 at 3.01, 1 at 3.29 and 2 at 3.50 Å) and 6 Y (2 at 3.13, 2 at 3.22 and 2 at 3.39 Å)"}, "lowest_mixture_of_other_formulas": [{"formula": "YSn2", "space_group": "Cmcm", "share_of_atoms": 0.6, "formation_energy_eV_per_atom": -0.639, "structure_is_from": "the Materials Project"}, {"formula": "YSn", "space_group": "Cmcm", "share_of_atoms": 0.4, "formation_energy_eV_per_atom": -0.853, "structure_is_by_analogy": true}], "energy_above_that_mixture_meV_per_atom": 54}, "structure": {"cell": {"a": 7.65, "c": 4.535}, "sites": [["Y", "4j", 0.1933, 0.349, 0], ["Sn", "1a", 0, 0, 0], ["Sn", "1d", 0.5, 0.5, 0.5], ["Sn", "4k", 0.1044, 0.667, 0.5]], "relaxed_in": "r²SCAN", "before_relaxation": {"source": "a calculated one from the Alexandria database", "space_group": "P4/m", "cell": {"a": 7.678, "c": 4.513}, "sites": [["Y", "4j", 0.1941, 0.354, 0], ["Sn", "1a", 0, 0, 0], ["Sn", "1d", 0.5, 0.5, 0.5], ["Sn", "4k", 0.1032, 0.6717, 0.5]]}}, "notes_on_the_results": {"notes": ["Another structure of this formula, one built by analogy with a form of Ce₂Sn₃, in space group P-1, lies 20 meV per atom below the crystal. That structure has a formation energy of −0.690 eV per atom and 26.6 Å³ per atom, and is listed with 20 atoms in its primitive cell. On its own mesh of k-points, that structure's gap is zero in r²SCAN.", "No lower state came from starting with parallel spins."]}, "run_times": {"relaxation_and_ground_state": ["The learned potential PET-MAD, first guess at the structure, which DFT may not use (10 atoms): 12 s on 4 vCPUs (AMD EPYC).", "r²SCAN single point, 5 runs (10 atoms): from 9 s (128 k-points, light settings) to 19 s (350 k-points) on 4 vCPUs (AMD EPYC), summing to 67 s.", "r²SCAN relaxation (10 atoms, 160 k-points, 5 steps): 11 s on 16 vCPUs (AMD EPYC).", "r²SCAN single point with band energies (10 atoms, 160 k-points, bands at 111 k-points): 11 s on 16 vCPUs (AMD EPYC).", "r²SCAN single point with density of states (10 atoms, 64 k-points, 512-point k-mesh for the density of states): 10 s on 16 vCPUs (AMD EPYC).", "r²SCAN+SOC single point with density of states (10 atoms, 64 k-points, 512-point k-mesh for the density of states): 19 s on 16 vCPUs (AMD EPYC).", "Together these used 19 vCPU-minutes."]}}